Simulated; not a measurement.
{"formula": "CuAuO2", "space_group": "R-3m", "property": "band gap", "method": {"name": "HSE06, without phonons or spin–orbit coupling", "program": "dft", "known_error": "In our tests HSE06 left no gap in two magnets that are measured to have one of about 1 eV or more."}, "notes": ["The calculation keeps the crystal's symmetry, so it could miss a gap that needs orbitals or charges to order, or atoms to pair.", "The remaining notes are on the crystal's structure and ground state.", "Without a U, r²SCAN can turn an insulating oxide or halide with moments into a metal.", "r²SCAN can give a metal moments that are too large, or that the real one lacks, and can choose the wrong order."], "caution": "The crystal's structure or ground state is in some doubt; see the notes after the results.", "structure": {"cell": {"a": 2.987, "c": 18.194}, "sites": [["Cu", "3a", 0, 0, 0], ["Au", "3b", 0, 0, 0.5], ["O", "6c", 0, 0, 0.3889]], "relaxed_in": "r²SCAN", "starting_structure": "a calculated one from the Alexandria database"}, "values": {"band_gap_eV": 0.0}, "ground_state": {"method": "r²SCAN", "program": "dft", "energy_above_hull_meV_per_atom": 0, "band_gap_eV": 0.0, "band_gap_with_spin_orbit_eV": 0.0, "magnetic_order": "antiferromagnetic", "kind_of_order_is_decided_in_this_method": false}, "notes_on_the_results": {"notes": ["The valence and conduction bands overlap, by at least 0.19 eV.", "The remaining notes are on the crystal's structure and ground state.", "The magnetic order is undecided, since the lowest states are too close to rank with confidence.", "A non-collinear magnetic order, of which none was calculated, is likely to be lower.", "In its magnetic order, a distortion strains the crystal by up to 0.2%, which is averaged out in the structure that is given."]}, "run_times": {"this_property": ["HSE06 single point with band energies, 2 runs (16 atoms, 96 k-points, bands at 7 k-points, spin-polarised): 2.3 to 6.3 min each on 16 vCPUs.", "PBEsol+U single point, 6 runs (16 atoms, 15 k-points, spin-polarised): 6 to 12 s each on 4 vCPUs (AMD EPYC), summing to 56 s.", "PBEsol+U search for the lowest filling of the orbitals (16 atoms, 15 k-points, spin-polarised, light settings): 15 s on 4 vCPUs (AMD EPYC).", "Together these used 2.4 vCPU-hours."]}}